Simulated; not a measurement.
{"formula": "AgBiGeTe3", "space_group": "Imm2", "property": "band gap", "method": {"name": "HSE06, without phonons or spin–orbit coupling, but for the values that name the coupling", "program": "dft", "known_error": "In our tests HSE06 closed several narrow gaps, of up to 0.3 eV, and an optical one of 0.75 eV. A zero can also be false where the real crystal has a lower symmetry."}, "notes": ["The calculation keeps the crystal's symmetry, so it could miss a gap that needs orbitals or charges to order, or atoms to pair.", "The remaining notes are on the crystal's structure and ground state.", "r²SCAN+rVV10 puts Cu's and Ag's filled d levels too high, so such a compound's gap is typically 0.6 to 1.1 eV too narrow, and can close."], "structure": {"cell": {"a": 4.314, "b": 6.062, "c": 12.947}, "sites": [["Ag", "2a", 0, 0, 0], ["Bi", "2a", 0, 0, 0.3374], ["Ge", "2a", 0, 0, 0.6757], ["Te", "2b", 0, 0.5, 0.016], ["Te", "2b", 0, 0.5, 0.3364], ["Te", "2b", 0, 0.5, 0.6652]], "relaxed_in": "r²SCAN+rVV10", "starting_structure": "a calculated one from the Materials Project"}, "values": {"band_gap_eV": 0.0, "band_gap_with_spin_orbit_eV": 0.0}, "ground_state": {"method": "r²SCAN+rVV10", "program": "dft", "energy_above_hull_meV_per_atom": 63, "band_gap_eV": 0.0, "band_gap_with_spin_orbit_eV": 0.0, "magnetic_order": "none"}, "notes_on_the_results": {"notes": ["The bands touch, cross or nearly do, so any gap is under 0.05 eV.", "The band edges aren't followed once the gap has closed, so how far the bands overlap or have crossed is unknown.", "When HSE06 is made self-consistent with spin–orbit coupling, any gap is still under 0.05 eV.", "The remaining notes are on the crystal's structure and ground state.", "Spin–orbit coupling takes the ground state's density of states at the Fermi level from 0.03 to 0.06 per eV per atom."]}, "run_times": {"this_property": ["HSE06 single point with band energies (6 atoms, 135 k-points, bands at 13 k-points): 27 s on 16 vCPUs (AMD EPYC).", "HSE06 single point (6 atoms, 135 k-points): 25 s on 16 vCPUs (Intel Xeon).", "HSE06+SOC single point with band energies (6 atoms, 135 k-points, bands at 3 k-points): 3.2 min on 32 vCPUs (AMD EPYC).", "Together these used 1.9 vCPU-hours."]}}